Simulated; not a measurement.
{"material": "amorphous Ge₁₉Se₅₁S₃₀", "family": "infrared chalcogenide glasses", "design": {"base": "Se", "second": "Ge", "second_percent": 19, "third": "S", "third_percent": 30, "fourth": null, "fourth_percent": 0}, "nominal_atomic_percent": {"Ge": 19.0, "S": 30.0, "Se": 51.0}, "method": "One cell of this glass, which learned potentials quenched from the melt and DFT then relaxed. One cell's values scatter about the glass's. The melts were cooled under a load, which was chosen to bring six trial glasses near their measured densities. So fast a quench leaves more disorder than a real glass has, and the composition may really crystallise or unmix. VASP then calculated the cells in r²SCAN+rVV10 at one k-point, without spin. A cell counts as relaxed if no force is over 0.15 eV/Å. A learned potential proposes how the ions follow a strain or a field, and directions in which it slides are pinned. That can leave one cell's modulus a fifth too high. The moduli are Voigt's averages, an upper bound. Neighbours are counted within 0.4 Å of the sum of their covalent radii but not across four-membered rings, and their means are over the atoms. The mean bond length averages each kind of bond's median. The formation energy is from the elements' crystals and molecules, whose runs had their own cutoff and k-meshes, with no correction. The electrons' responses are plain r²SCAN's. The spectrum is of independent electrons on a finer mesh, with the empty bands raised by HSE06's shift. Tauc's line is fitted where α is 100,000 to 400,000 per cm. The index is at 1550 nm, from that spectrum alone. The index leaves out the defects' absorption, below the Tauc gap or under 0.25 eV in r²SCAN. A nearly gapless cell's index can be a fifth from the others'.", "check_against_measurements": {"summary": "Against measurements on chalcogenide films and glasses, this method's mean error, and its root-mean-square error in a change, were: density 3% low and 4% (32 cases, and 1 with no value); Young's modulus 14% low and 20% (32 cases); index 7% high and 11% (18 cases); dielectric constant κ 4% high and 24% (8 cases, and 2 with no value); Tauc gap 22% low and 29% (27 cases). Over amorphous materials of all sorts, they were 1% high and 2% for 50 bond lengths, and 1% high and 13% for 53 coordination numbers. Between like materials the Tauc gap did no better than predicting no change. There were too few cases to judge dielectric constant κ. No formation energy or thermal conductivity was compared.", "properties": {"density": {"bar": "met", "least_change_taken_as_resolved": "10%"}, "Young's modulus": {"bar": "missed, with an error in a change of 20%, against a bar of 13% and 44% for predicting no change", "least_change_taken_as_resolved": "22%"}, "refractive index": {"bar": "missed, with an error in a change of 11%, against a bar of 3.5% and 22% for predicting no change", "least_change_taken_as_resolved": "13%"}, "mean bond length": {"bar": "missed, with an error in a change of 2.7% among films, against a bar of 2% and 22% for predicting no change", "least_change_taken_as_resolved": "4%"}, "mean coordination number": {"bar": "missed, with an error in a change of 13% (15% among films), against a bar of 10% and 69% for predicting no change", "least_change_taken_as_resolved": "17%"}}, "failed": {"Tauc gap, between like materials": "an error in a change of 29%, against a bar of 9% and 24% for predicting no change"}}, "atoms_in_the_cell": {"Ge": 19, "S": 30, "Se": 51}, "density_g_per_cm3": 3.696, "mean_coordination": 2.38, "mean_bond_length_angstrom": 2.302, "formation_energy_ev_per_atom": -0.089, "refractive_index": 2.457, "tauc_gap_ev": 1.616, "hse06_gap_between_levels_at_gamma_ev": 1.816, "failures": ["It gave no response to a field. The electrons didn't reach self-consistency.", "It gave no elastic constants. They came out unstable, which this method's noise can cause."], "structure_from_the_learned_potential": {"cubic_cell_side_angstrom": 14.371, "positions_angstrom": {"Ge": [[11.43, 6.8, 13.288], [3.103, 4.138, 2.361], [9.435, 13.957, 10.272], [10.905, 10.717, 6.948], [13.518, 9.14, 13.118], [4.789, 8.264, 7.131], [6.175, 7.074, 1.445], [0.262, 14.17, 2.002], [4.912, 11.002, 8.13], [11.156, 1.141, 13.0], [11.785, 6.135, 2.63], [10.872, 3.554, 0.349], [1.422, 2.421, 4.044], [8.358, 14.136, 3.338], [10.595, 7.879, 4.761], [13.971, 12.121, 6.964], [11.431, 13.098, 1.366], [6.554, 14.166, 7.89], [2.525, 10.605, 5.561]], "S": [[7.342, 12.587, 4.607], [9.751, 7.034, 2.861], [9.317, 4.422, 8.121], [0.414, 11.178, 5.11], [3.151, 6.364, 2.711], [0.936, 3.562, 2.201], [10.36, 11.899, 10.127], [3.57, 10.541, 3.595], [8.484, 2.337, 5.174], [0.228, 11.941, 1.674], [3.513, 3.144, 4.341], [3.351, 9.962, 13.13], [6.054, 6.4, 6.851], [8.168, 13.715, 12.14], [10.813, 5.632, 7.453], [3.079, 11.941, 7.261], [1.95, 10.234, 11.72], [0.615, 14.096, 7.33], [7.743, 3.12, 3.44], [1.39, 0.201, 3.885], [9.066, 4.691, 10.168], [11.33, 9.003, 13.568], [9.867, 7.374, 6.837], [9.54, 1.784, 0.059], [10.856, 1.262, 10.791], [12.542, 2.872, 13.383], [11.858, 12.687, 6.56], [9.891, 0.992, 4.462], [0.792, 5.127, 5.95], [5.719, 5.98, 4.906]], "Se": [[2.689, 8.266, 5.999], [4.35, 12.036, 13.346], [9.621, 5.513, 14.043], [6.214, 10.049, 6.422], [3.74, 12.602, 2.67], [7.629, 8.729, 0.449], [5.353, 3.676, 10.964], [0.14, 11.212, 12.622], [12.132, 6.343, 11.106], [8.558, 8.164, 11.157], [12.422, 0.569, 2.442], [12.584, 11.238, 2.259], [14.006, 7.791, 11.192], [4.465, 9.014, 9.372], [9.132, 12.679, 1.641], [5.833, 13.807, 5.634], [14.009, 10.619, 8.789], [6.309, 0.483, 12.102], [9.123, 10.982, 8.529], [5.655, 1.954, 8.293], [6.573, 7.751, 3.756], [3.378, 1.627, 8.555], [11.869, 13.281, 13.392], [4.391, 3.2, 0.6], [0.201, 8.231, 0.74], [3.073, 1.204, 10.877], [14.015, 14.228, 10.775], [12.859, 7.188, 4.443], [11.645, 3.784, 2.6], [8.84, 0.365, 8.111], [13.632, 0.834, 8.6], [4.209, 5.473, 11.951], [10.003, 10.146, 4.805], [6.835, 2.765, 12.589], [13.326, 6.264, 0.628], [12.51, 9.12, 7.747], [3.428, 0.925, 0.556], [1.186, 0.651, 14.344], [5.853, 12.601, 9.561], [2.11, 4.709, 12.568], [1.86, 13.587, 10.677], [0.003, 3.081, 5.841], [3.841, 7.437, 0.933], [0.977, 4.25, 10.537], [6.617, 4.872, 0.968], [5.326, 11.899, 1.074], [1.488, 6.104, 9.23], [6.913, 8.978, 12.579], [7.44, 6.109, 10.554], [2.502, 5.125, 7.34], [6.714, 1.336, 2.556]]}}, "structure_relaxed_by_dft": {"cubic_cell_side_angstrom": 14.197, "positions_angstrom": {"Ge": [[11.364, 6.764, 13.012], [2.985, 4.122, 2.41], [9.344, 13.724, 10.184], [10.771, 10.593, 6.876], [13.5, 9.14, 12.922], [4.661, 7.981, 7.129], [6.261, 6.942, 1.408], [0.235, 13.957, 1.959], [4.815, 10.745, 8.119], [11.0, 1.172, 12.832], [11.759, 6.166, 2.451], [10.671, 3.604, 0.354], [1.244, 2.349, 3.994], [8.241, 14.007, 3.368], [10.488, 7.801, 4.64], [13.818, 12.007, 6.871], [11.254, 12.925, 1.329], [6.41, 13.939, 7.833], [2.445, 10.349, 5.526]], "S": [[7.279, 12.391, 4.609], [9.687, 7.005, 2.702], [9.336, 4.36, 8.176], [0.38, 11.014, 5.006], [3.074, 6.366, 2.697], [0.84, 3.489, 2.125], [10.279, 11.654, 10.085], [3.494, 10.231, 3.559], [8.376, 2.528, 5.053], [0.163, 11.736, 1.57], [3.31, 3.102, 4.414], [3.389, 9.845, 12.997], [5.917, 6.102, 6.814], [8.06, 13.52, 12.044], [10.789, 5.543, 7.378], [2.996, 11.703, 7.217], [2.08, 10.156, 11.51], [0.677, 13.976, 7.269], [7.69, 3.157, 3.253], [1.316, 0.13, 3.874], [9.096, 4.786, 10.188], [11.325, 8.994, 13.372], [9.775, 7.233, 6.706], [9.38, 1.792, 0.075], [10.694, 1.29, 10.627], [12.341, 2.945, 13.187], [11.693, 12.58, 6.5], [9.759, 1.086, 4.477], [0.516, 5.028, 5.781], [5.566, 5.732, 4.874]], "Se": [[2.53, 8.019, 6.029], [4.378, 11.903, 13.263], [9.433, 5.568, 13.872], [6.093, 9.755, 6.395], [3.69, 12.331, 2.746], [7.628, 8.757, 0.575], [5.313, 3.765, 10.806], [0.292, 11.213, 12.375], [12.039, 6.518, 10.763], [8.5, 8.307, 11.073], [12.242, 0.599, 2.366], [12.379, 11.09, 2.299], [14.051, 7.729, 11.064], [4.371, 8.752, 9.377], [8.969, 12.517, 1.653], [5.646, 13.446, 5.618], [13.87, 10.493, 8.68], [6.192, 0.437, 11.809], [9.032, 10.739, 8.506], [5.646, 1.968, 8.17], [6.534, 7.485, 3.769], [3.358, 1.875, 8.572], [11.714, 13.119, 13.177], [4.258, 3.17, 0.64], [0.403, 8.192, 0.666], [3.146, 1.23, 10.845], [13.843, 0.107, 10.661], [12.781, 7.246, 4.285], [11.492, 3.821, 2.577], [8.728, 0.204, 7.99], [13.492, 0.968, 8.418], [3.939, 5.352, 11.862], [9.811, 10.039, 4.757], [6.748, 2.728, 12.38], [13.332, 6.226, 0.476], [12.388, 8.991, 7.617], [3.481, 0.904, 0.78], [1.322, 0.536, 14.171], [5.684, 12.414, 9.53], [1.899, 4.401, 12.388], [1.815, 13.512, 10.54], [13.839, 3.019, 5.623], [3.911, 7.244, 0.882], [0.791, 3.993, 10.313], [6.782, 4.862, 0.556], [5.341, 11.758, 1.162], [1.404, 5.849, 9.016], [6.889, 9.073, 12.544], [7.449, 6.229, 10.442], [2.278, 4.819, 7.099], [6.576, 1.32, 2.574]]}}, "run_times": ["melt and quench on a learned NEP in LAMMPS, and an anneal on PET-MAD-S 1.6, 6 runs (100 atoms): 1,187 to 1,352 s each on 4 vCPUs (AMD EPYC).", "r²SCAN+rVV10 relaxation in VASP, 6 runs (100 atoms): 394 to 5,416 s each on 16 vCPUs (AMD EPYC, Intel Xeon).", "r²SCAN response to a field in VASP, with no result: 3,189 s on 16 vCPUs (Intel Xeon).", "r²SCAN+rVV10 elastic constants in VASP, with no result: 811 s on 16 vCPUs (Intel Xeon).", "HSE06 levels in VASP, 3 runs (100 atoms): 159 to 307 s each on 16 vCPUs (AMD EPYC).", "r²SCAN optical spectrum in VASP, 3 runs (100 atoms): 421 to 759 s each on 16 vCPUs (AMD EPYC, Intel Xeon).", "r²SCAN response to a field in VASP, 2 runs (100 atoms): 1,789 to 3,094 s each on 16 vCPUs (AMD EPYC).", "r²SCAN+rVV10 force constants in VASP, 2 runs (100 atoms): 752 to 780 s each on 16 vCPUs (Intel Xeon).", "r²SCAN+rVV10 elastic constants in VASP, 4 runs (100 atoms): 1,086 to 1,413 s each on 16 vCPUs (AMD EPYC, Intel Xeon)."]}